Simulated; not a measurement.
{"formula": "CdIn2Se3S", "space_group": "P1", "property": "effective masses", "method": {"name": "r²SCAN+rVV10 without spin–orbit coupling or phonons, as the bare bands' conductivity masses, averaged over each edge's carriers at 300 K", "program": "The DFT code and BoltzTraP2 26.3.1", "known_error": "In our tests against HSE06 with spin–orbit coupling, r²SCAN's mean masses were 8% off for the electrons of 12 semiconductors and 13% off for the holes of nine, which were mostly too light."}, "notes": ["A carrier's mass is the harmonic mean over directions.", "The distance to the next band is the least at one k-point, among the states within 0.1 eV of the edge.", "Spin–orbit coupling on its heavy atoms can change the masses markedly.", "The remaining notes are on the crystal's structure and ground state.", "The gap in r²SCAN+rVV10 is typically 20 to 30% too narrow, by our tests."], "values": {"electron_mass_mₑ": 0.17, "electron_masses_by_direction_mₑ": {"at 11° from [1−10]": 0.15, "at 10° from [111]": 0.16, "at 12° from [11−1]": 0.2}, "electron_density_of_states_mass_mₑ": 0.16, "effective_density_of_conduction_states_at_300_K_per_cm3": 1.6e+18, "conduction_bottom_at": "Γ", "distance_to_the_next_conduction_band_eV": 1.71, "hole_mass_mₑ": 0.85, "hole_masses_by_direction_mₑ": {"at 11° from c": 0.54, "at 4° from [1−10]": 0.85, "at 8° from [11−1]": 2.0}, "hole_density_of_states_mass_mₑ": 1.8, "effective_density_of_valence_states_at_300_K_per_cm3": 6e+19, "valence_top_at": "Γ", "distance_to_the_next_valence_band_eV": 0.0}, "structure": {"cell": {"a": 5.815, "b": 5.845, "c": 7.043, "alpha": 65.43, "beta": 65.73, "gamma": 89.57}, "sites": [["Cd", "1a", 0, 0, 0], ["In", "1a", 0.2461, 0.7539, 0.5077], ["In", "1a", 0.4906, 0.5056, 0.0027], ["Se", "1a", 0.0851, 0.141, 0.2809], ["Se", "1a", 0.6254, 0.587, 0.2806], ["Se", "1a", 0.8564, 0.3748, 0.7256], ["S", "1a", 0.3897, 0.8871, 0.7406]], "relaxed_in": "r²SCAN+rVV10", "starting_structure": "a calculated one from the Open Quantum Materials Database"}, "ground_state": {"method": "r²SCAN+rVV10", "program": "dft", "energy_above_hull_meV_per_atom": 17, "magnetic_order": "none"}, "run_times": {"this_property": ["r²SCAN+rVV10 single point with band energies, 5 runs (7 atoms, 4×4×4 k-mesh): from 14 s to 25 s (both of those: bands at 320 k-points) on 16 vCPUs (Intel Xeon), summing to 98 s.", "BoltzTraP2, band interpolation and Boltzmann transport (7 atoms, 4 bands, 687 irreducible k-points): 8 s on 4 vCPUs (AMD EPYC).", "Together these used 27 vCPU-minutes."]}}